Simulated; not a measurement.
{"formula": "La2TeS", "space_group": "R-3m", "property": "orbital make-up of the electronic states", "method": {"name": "r²SCAN+rVV10, with Löwdin's projections of the states", "program": "our DFT code", "known_error": "In our tests on 61 crystals, our DFT code and VASP agreed within 0.05 eV on a centre and 1 point on a share nine times in ten, but another choice of orbitals often changes a share by 10 to 60% of itself, and typically moves a centre by 0.1 eV, or by 0.3 for an early metal's d and 0.7 for a metal's p."}, "notes": ["Our DFT code projects the states on free atoms' orbitals, made orthogonal by Löwdin's method, and our own script averages over energy, so counts and shares are approximate.", "A shell's centre is the mean energy of the middle 80% of its filled states, over all its element's atoms, and its marks are the means around their 10% and 90% points. Its count includes its share of the bonds, so a formally empty shell has one too.", "Energies are from the Fermi level, and states are counted down to −12 eV, or −17 for La 5d, Te 5s, Te 5p and S 3p. A shell may have gaps between its marks, so its centre is a mean and needn't be a level. Weight in a distant band can pull a mark far out, and the centre too.", "Densities of states are of both spins, and are converged to about 5%, except beside narrow peaks and in dips. Those at the Fermi level are averaged over about 0.1 eV, so beside a steep edge they take in its tail.", "The rest of the states lies in shells that aren't named, such as most elements' outer s, or in no orbital, as between the atoms. Most metals' empty p shells aren't projected on, so their neighbours' counts and shares take in part of that weight.", "The d shell of La is wide enough to take in part of the neighbours' states, so its weight in the filled states and at the Fermi level can be too high.", "The f shell of La is empty in the free atom, so its count is mixed in from other states, and its weight in the filled states and at the Fermi level depends much on the projection.", "These states are calculated without spin–orbit coupling, which would split Te 5p."], "values": {"filled_shells": {"La 5d": {"electrons_per_atom": 2.1, "centre_eV": null, "lower_mark_eV": null, "upper_mark_eV": -0.4}, "La 4f": {"electrons_per_atom": 0.2, "centre_eV": -2.36, "lower_mark_eV": -5.0, "upper_mark_eV": -0.2}, "Te 5s": {"electrons_per_atom": 1.6, "centre_eV": -12.03, "lower_mark_eV": -12.2, "upper_mark_eV": -11.9}, "Te 5p": {"electrons_per_atom": 4.4, "centre_eV": -3.7, "lower_mark_eV": -4.8, "upper_mark_eV": -2.9}, "S 3p": {"electrons_per_atom": 4.4, "centre_eV": -4.82, "lower_mark_eV": -5.4, "upper_mark_eV": -3.9}}, "states_at_the_fermi_level_per_eV_per_atom": 0.3, "mean_states_per_eV_per_atom_in_ranges_from_the_fermi_level": {"−1.5 to 0 eV": 0.33, "−0.3 to 0 eV": 0.29, "0 to 0.3 eV": 0.45, "0 to 1.5 eV": 1.26}, "shares_at_the_fermi_level_percent": {"La 5d": 73, "La 4f": 16, "Te 5p": 4, "S 3p": 2, "the rest": 6}, "states_at_the_fermi_level_per_eV_per_atom_of_its_element": {"La 5d": 0.44, "La 4f": 0.098, "Te 5s": 0.002, "Te 5p": 0.043, "S 3p": 0.024}}, "structure": {"cell": {"a": 4.315, "c": 21.823}, "sites": [["La", "6c", 0, 0, 0.2367], ["Te", "3a", 0, 0, 0], ["S", "3b", 0, 0, 0.5]], "relaxed_in": "r²SCAN+rVV10", "starting_structure": "a calculated one from the Alexandria database"}, "ground_state": {"method": "r²SCAN+rVV10", "program": "our DFT code", "energy_above_hull_meV_per_atom": 2, "magnetic_order": "none"}, "notes_on_the_results": {"notes": ["Part of La 5d lies far down, among the s bands, which pull its lower mark down to −8.8 eV, and can pull its centre too, which comes out at −3.15 eV, so neither is given as a value.", "Within 1.5 eV of the Fermi level the density of states, per eV and atom and averaged over about 0.1 eV, is highest (4.85) at the upper end of that range. Within 1.5 eV of the Fermi level it is lowest (0.095) at the lower end of that range."]}, "run_times": {"this_property": ["Our DFT code, r²SCAN+rVV10 single point with density of states (4 atoms, 10×10×10 k-mesh, 18×18×18 k-mesh for the density of states): 16 s on 16 vCPUs (AMD EPYC)."]}}